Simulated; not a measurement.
{"formula": "Cs3PaPu2Te6", "space_group": "C2/m", "property": "Bader charges", "method": {"name": "r²SCAN+rVV10, with Bader's analysis of the density", "program": "our DFT code", "known_error": "In our tests on over 100 crystals, our DFT code's and VASP's mean charges of an element differed by 0.01 e in the median, and by about 0.3 e at most, in perchlorates, where our DFT code's match a calculation with all the electrons."}, "notes": ["A Bader charge is not an oxidation state: in a salt it's usually smaller, and in an alloy it also counts how the atoms share the space.", "Our own script averages the atoms' charges, and gives any maximum of the density on a bond between two like atoms of a non-metal or metalloid to those atoms.", "Electrons between the atoms, as in an electride, count as an atom's unless the density has a maximum there.", "The values leave out spin–orbit coupling.", "The remaining notes are on the crystal's structure and ground state.", "Few compounds of Pa have been made, so a missing competing phase is likelier than usual.", "A partly filled 5f shell has several states in r²SCAN, and a calculation can end in one that is up to 0.1 eV per atom above the lowest, with another gap and another ranking of the magnetic orders. In our tests, r²SCAN's volumes for metals with moments on uranium, plutonium or americium ran from 6% too small to 15% too large.", "r²SCAN+rVV10 can give a metal moments that are too large, or that the real one lacks, and can choose the wrong order."], "caution": "The crystal's structure or ground state is in some doubt; see the notes after the results.", "structure": {"cell": {"a": 7.997, "b": 13.879, "c": 9.239, "beta": 106.85}, "sites": [["Cs", "2a", 0, 0, 0], ["Cs", "4g", 0, 0.3304, 0], ["Pa", "2d", 0, 0.5, 0.5], ["Pu", "4h", 0, 0.1667, 0.5], ["Te", "4i", 0.2397, 0, 0.6952], ["Te", "8j", 0.2272, 0.3374, 0.6942]], "relaxed_in": "r²SCAN+rVV10", "starting_structure": "a calculated one from the Alexandria database"}, "values": {"mean_charges_e": {"Cs": 0.76, "Pa": 1.92, "Pu": 1.53, "Te": -1.21}, "mean_basin_volumes_Å3": {"Cs": 40.7, "Pa": 24.0, "Pu": 24.6, "Te": 49.2}}, "ground_state": {"method": "r²SCAN+rVV10", "program": "our DFT code", "energy_above_hull_meV_per_atom": 0, "magnetic_order": "ferromagnetic", "kind_of_order_is_decided_in_this_method": false}, "notes_on_the_results": {"notes": ["The remaining notes are on the crystal's structure and ground state.", "The ground state's moments on protactinium and plutonium are the spins alone, without the orbital moments that spin–orbit coupling brings. The real moments on protactinium and plutonium, and their order, may be quite different, and in many such metals they vanish.", "The magnetic order is undecided, since the states that were compared may fill their orbitals differently.", "The ground state's Fermi level lies less than 0.1 eV above a gap of about 0.4 eV, with 1 electron between them for every 12 atoms. DFT can miss strong correlation in the 5f bands of protactinium and plutonium, so the real states at the Fermi level may be quite different."]}, "run_times": {"this_property": ["Our DFT code, r²SCAN+rVV10 single point with Bader charges (12 atoms, 200 k-points, spin-polarised): 43 min on 16 vCPUs (Intel Xeon)."]}}